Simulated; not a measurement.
{"formula": "Mg2As2O7·2H2O", "space_group": "P2_1/c", "property": "a calculation that gave no result", "of": {"calculation": "Bader's analysis"}, "method": {"name": "Bader's analysis, for the crystal as relaxed in r²SCAN", "program": "dft"}, "notes": ["The remaining notes are on the crystal's structure and ground state.", "The gap in r²SCAN is typically 20 to 30% too narrow, by our tests."], "structure": {"cell": {"a": 6.468, "b": 14.135, "c": 9.667, "beta": 127.91}, "sites": [["Mg", "4e", 0.1729, 0.1157, 0.4133], ["Mg", "4e", 0.3184, 0.7468, 0.8601], ["H", "4e", -0.0637, 0.4529, 0.291], ["H", "4e", 0.1332, 0.0268, 0.7517], ["H", "4e", 0.319, 0.1926, 0.8282], ["H", "4e", 0.4432, 0.6371, 0.6301], ["As", "4e", 0.1081, 0.1842, 0.0543], ["As", "4e", 0.3933, 0.5797, 0.1541], ["O", "4e", -0.0009, 0.0025, 0.2446], ["O", "4e", 0.0319, 0.2124, 0.1877], ["O", "4e", 0.1391, 0.6532, 0.6497], ["O", "4e", 0.1979, 0.6501, 0.1677], ["O", "4e", 0.2964, 0.0802, 0.1383], ["O", "4e", 0.3002, 0.032, 0.6235], ["O", "4e", 0.3097, 0.2328, 0.5734], ["O", "4e", 0.4552, 0.6266, 0.0233], ["O", "4e", 0.4806, 0.1619, 0.9233]], "relaxed_in": "r²SCAN", "starting_structure": "a measured one from the Crystallography Open Database"}, "ground_state": {"method": "r²SCAN", "program": "dft", "energy_above_hull_meV_per_atom": 0, "magnetic_order": "none"}, "notes_on_the_results": {"notes": ["The DFT code has no result, since this run didn't finish."]}, "run_times": {"this_calculation": ["r²SCAN single point with Bader charges, stopped by an error, 3 runs (68 atoms, 60 k-points): 12 to 16 min each on 16 vCPUs (Intel Xeon), summing to 44 min."]}}